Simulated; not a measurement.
{"formula": "CeMgPa2O8", "space_group": "I-4m2", "property": "band gap", "method": {"name": "HSE06, without phonons or spin–orbit coupling, but for the values that name the coupling", "program": "dft", "known_error": "In our three tests on gaps that end in an empty f level, HSE06 without spin–orbit coupling lay 0 to 1.1 eV above the measured optical gap."}, "notes": ["The change that spin–orbit coupling makes to the gap is from HSE06 made self-consistent with it.", "The remaining notes are on the crystal's structure and ground state.", "Few compounds of Pa have been made, so a missing competing phase is likelier than usual."], "structure": {"cell": {"a": 5.328, "c": 10.637}, "sites": [["Ce", "2a", 0, 0, 0], ["Mg", "2c", 0, 0.5, 0.25], ["Pa", "2b", 0, 0, 0.5], ["Pa", "2d", 0, 0.5, 0.75], ["O", "16j", 0.2427, 0.2489, 0.6255]], "relaxed_in": "r²SCAN", "starting_structure": "a calculated one from the Alexandria database"}, "values": {"band_gap_eV": 3.67, "gap_type": "direct", "valence_top_at": "Γ", "conduction_bottom_at": "Γ", "least_direct_gap_eV": 3.67, "band_gap_with_spin_orbit_eV": 3.59, "least_direct_gap_with_spin_orbit_eV": 3.59}, "ground_state": {"method": "r²SCAN", "program": "dft", "energy_above_hull_meV_per_atom": 2, "band_gap_eV": 2.31, "band_gap_with_spin_orbit_eV": 2.23, "magnetic_order": "none"}, "run_times": {"this_property": ["HSE06 single point with band energies (12 atoms, 75 k-points, bands at 5 k-points): 84 s on 16 vCPUs (Intel Xeon).", "HSE06 single point (12 atoms, 32 k-points): 21 s on 16 vCPUs (Intel Xeon).", "HSE06+SOC single point (12 atoms, 32 k-points): 1.7 min on 16 vCPUs (Intel Xeon).", "Together these used 55 vCPU-minutes."]}}